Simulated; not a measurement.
{"formula": "ZnS", "space_group": "F-43m", "property": "a dopant's or impurity's charge states, levels and formation energy", "of": {"defect": "Sb on S's site"}, "series": ["Guests on S's site in ZnS (F-43m)", "Sb on S's site in different crystals"], "results": {"r²SCAN": {"method": {"name": "r²SCAN supercell at one k-point, searched from several starting structures in PBEsol, corrected for its size, and set against HSE06's band edges, with the energies of the states that are stable or nearly so from a larger supercell of 128 atoms", "program": "VASP 6.6.1 for the supercells and the alignment of the band edges, and our DFT code for the host's permittivities, gap in HSE06 and competing phases, with our own scripts for the search, the relaxations and the size correction", "known_error": "As it's run here, 23 levels of single acceptors were 0.20 eV from measured ones on average, or 48% of their mean depth, and mostly too deep. It gave no value for 1 more, which may be the harder ones. The tests of the method as it's run here weren't blind: the calculation, and our rules for which values count, were refined after results on those cases had been seen, though nothing was fitted to them. With earlier builds and no larger supercell, a blind test missed our pass mark on 15 acceptors, whose depths were 0.20 eV from measured ones on average (75% of the mean depth), and mostly too large. Localised holes have come out as much as 0.8 eV too deep, which for Zn in Ga₂O₃ was 108% of the measured depth. Formation energies were checked only for 8 interstitial 3d metals in Si, and were 0.43 eV (16%) from measured ones on average, and mostly too low.", "formation_energies": "They are VASP's, all raised by 0.03 eV, which is our DFT code's difference from it on single points at a charge of −1, each with its own elements. That is because VASP's PAW files here are lighter."}, "values": {"host_band_gap_in_HSE06_eV": 3.38, "stable_charges": [2, 1, 0, -1], "transition_levels": [{"charges": "+2/+1", "above_valence_band_eV": 0.27, "below_conduction_band_eV": 3.11}, {"charges": "+1/0", "above_valence_band_eV": null, "below_conduction_band_eV": null}, {"charges": "0/-1", "rests_on": "the carrier's orbital in the distorted cell without it, which avoids self-interaction", "above_valence_band_eV": 1.64, "below_conduction_band_eV": 1.73, "kind": "hole localised at the defect"}], "formation_energy_with_fermi_level_at_valence_band_top_eV": {"+3": 0.72, "+2": 0.57, "+1": 0.84, "0": 1.72, "-1": 3.36}, "formation_energy_with_fermi_level_in_mid_gap_eV": 1.68, "growth_for_these_energies": {"favours_the_defect": "most", "chemical_potentials_from_elements_at_0_K_eV": {"Sb": -0.15, "S": -1.97}, "in_equilibrium_with": ["elemental Zn", "solid ZnSb₂ (structure by analogy)"]}, "unpaired_electrons": {"+2": null, "+1": 2, "0": 1, "-1": 0}}, "bader_charges": {"method": "Bader's partition of r²SCAN's density in our DFT code, on VASP's structures and spins, in units of e. They are usually much smaller than formal charges.", "by_the_cell's_charge": {"+2": {"guest": 0.12, "atom_that_it_replaces": -0.97, "nearest_neighbours": [{"element": "Zn", "count": 4, "mean_charge": 0.86, "in_the_perfect_crystal": 0.97}]}, "+1": {"guest": -0.14, "atom_that_it_replaces": -0.97, "nearest_neighbours": [{"element": "Zn", "count": 4, "mean_charge": 0.82, "in_the_perfect_crystal": 0.97}]}, "−1": {"guest": -0.57, "atom_that_it_replaces": -0.97, "nearest_neighbours": [{"element": "Zn", "count": 4, "mean_charge": 0.74, "in_the_perfect_crystal": 0.97}]}}}, "second_code": {"method": "Our DFT code repeated the stable states in r²SCAN as single points on VASP's structures and spins, with its own PAW files and its own energies of the elements. It then searched each for a lower electronic state, with the spin free and the atoms held. The structures, the band edges, any change in a larger supercell and any hydrogen-like estimate are taken from the first calculation, so those aren't checked. For a localised carrier only the closed shell at its structure was repeated, since its energy is taken from that.", "levels_above_valence_band": {"(+2/+1)": {"VASP_eV": 0.27, "dft_eV": 0.27, "difference_as_percent_of_the_gap": 0.1}, "(0/−1)": {"VASP_eV": 1.64, "dft_eV": 1.63, "difference_as_percent_of_the_gap": -0.5}}, "formation_energy_from_the_elements_in_mid_gap": {"VASP_eV": 3.46, "dft_eV": 3.49, "difference_as_percent": 0.8}, "search_by_charge": {"+2": "It found no state more than 0.05 eV lower.", "+1": "It found no state more than 0.05 eV lower.", "−1": "It found no state more than 0.05 eV lower."}}}, "HSE06": {"method": {"name": "HSE06 supercell at one k-point, with the atoms relaxed from where r²SCAN left them after a search in PBEsol, and also from where the other hybrid did, and corrected for its size, with r²SCAN's changes of energy in a larger supercell of 128 atoms", "program": "Our DFT code, after the semilocal runs in VASP 6.6.1, with our own scripts for the search, the relaxations and the size correction", "known_error": "As it's run here, 22 levels of single acceptors were 0.12 eV from measured ones on average, or 29% of their mean depth. It gave no value for 2 more, which may be the harder ones. The tests of the method as it's run here weren't blind: the calculation, and our rules for which values count, were refined after results on those cases had been seen, though nothing was fitted to them. It usually binds a localised hole less deeply than the study in r²SCAN does."}, "values": {"host_band_gap_eV": 3.38, "stable_charges": [3, 2, 1, 0, -1], "transition_levels": [{"charges": "+3/+2", "above_valence_band_eV": 0.2, "below_conduction_band_eV": 3.18}, {"charges": "+2/+1", "above_valence_band_eV": 0.23, "below_conduction_band_eV": 3.14}, {"charges": "+1/0", "above_valence_band_eV": 0.89, "below_conduction_band_eV": 2.48}, {"charges": "0/-1", "above_valence_band_eV": 1.53, "below_conduction_band_eV": 1.85}]}}, "DD-RSH-CAM": {"method": {"name": "DD-RSH-CAM supercell at one k-point, with the atoms relaxed from where r²SCAN left them after a search in PBEsol, and corrected for its size, with r²SCAN's changes of energy in a larger supercell of 128 atoms", "program": "Our DFT code, after the semilocal runs in VASP 6.6.1, with our own scripts for the search, the relaxations and the size correction", "known_error": "As it's run here, 20 levels of single acceptors were 0.53 eV from measured ones on average, or 122% of their mean depth, and mostly too deep. We count that as a miss. It gave no value for 4 more, which may be the harder ones. The tests of the method as it's run here weren't blind: the calculation, and our rules for which values count, were refined after results on those cases had been seen, though nothing was fitted to them. Localised holes have come out over 1 eV too deep, which for Li in MgO is over 150% of the measured depth."}, "values": {"host_band_gap_eV": 4.09, "stable_charges": [3, 1, 0, -1], "further_charges_may_be_stable": true, "transition_levels": [{"charges": "+3/+1", "above_valence_band_eV": 0.73, "below_conduction_band_eV": 3.36}, {"charges": "+1/0", "above_valence_band_eV": 1.32, "below_conduction_band_eV": 2.78}, {"charges": "0/-1", "above_valence_band_eV": 1.99, "below_conduction_band_eV": 2.1}], "capture_of_a_carrier": {"charge_before": 0, "captures": "electron", "zero_phonon_line_eV": 2.1, "relaxation_energy_eV": 0.48, "mean_phonon_energy_meV": 30, "huang_rhys_factor": 16.0, "classical_barrier_to_nonradiative_capture_eV": 1.4, "emission_peak_if_radiative_eV": 1.63, "emission_width_at_300_K_eV": 0.39}}}}, "formation_energy_from_the_elements_in_mid_gap": {"about": "The guest comes from its element at 0 K, and any atom that it replaces returns to its own, so no compound limits their chemical potentials. The Fermi level is in the middle of HSE06's gap, and each method has its own lowest charge there. The elements have r²SCAN's structures and magnetic orders in each method, but for weak moments and moves worth under 0.05 eV, and any change that r²SCAN found in a larger supercell is added in each. Unless it's noted otherwise, the r²SCAN and rev-vdW-DF2 values are VASP's, shifted by our DFT code's difference from it on single points in r²SCAN. The HSE06 value comes from the same code and supercells as its levels, with no dispersion forces. The rev-vdW-DF2 value comes from single points in VASP on r²SCAN's structures and spins, at each charge within 0.5 eV of the lowest in r²SCAN. HSE06's and rev-vdW-DF2's formation energies haven't been checked against measurements.", "r²SCAN": {"program": "VASP, shifted towards our DFT code", "charge": -1, "energy_eV": 3.49}, "HSE06": {"program": "our DFT code", "charge": -1, "energy_eV": 3.62, "by_charge_with_fermi_level_at_valence_band_top_eV": {"+3": 2.46, "+2": 2.65, "+1": 2.89, "0": 3.78, "−1": 5.31}}, "rev-vdW-DF2": {"program": "VASP, shifted towards our DFT code", "charge": -1, "energy_eV": 3.42}, "agreement": {"on_the_sign": "they agree", "spread_eV": 0.2, "spread_as_percent_of_the_mean_size": 6}}, "explaining_quantities": {"about": "These are for the first supercell, and the charges that came out stable, except those whose energy is only an estimate. Each functional relaxes from the last one's structure, and stops once it's predicted to gain under 8 meV more (16 in r²SCAN, after its first step), so distances may be a few hundredths of an Å off its own minimum, or still the last one's. One k-point can split bonds that should be equal, by as much as 6% for a soft centre in a narrow gap, and so a splitting of that size doesn't show a real distortion. A guest's move off its site may be false too. Orbitals are Kohn–Sham ones at the supercell's one k-point, which misses the band edges, and count from that functional's own valence-band top with no correction for the cell's charge, so they aren't transition levels. The nearest atoms needn't all be bonded.", "host_band_edges_on_r²SCAN's_structure_with_the_mean_potentials_aligned": {"r²SCAN": {"valence_band_top_eV": 0.0, "conduction_band_bottom_eV": 2.7}, "HSE06": {"valence_band_top_eV": -0.45, "conduction_band_bottom_eV": 2.92}}, "host_static_permittivity_in_r²SCAN_principal_values": [8.5, 8.5, 8.5], "r²SCAN": {"moments_and_shares": "within VASP's atomic spheres", "nearest_atoms_of_the_replaced_atom_Å": {"Zn": [2.33, 2.33, 2.34, 2.34]}, "by_charge": {"+2": {"is_settled": false, "nearest_atoms_Å": {"Zn": [2.73, 2.73, 2.75, 2.76]}, "guest_off_its_site_Å": 0.01, "largest_move_of_a_host_atom_Å": 0.42, "the_cell's_moment_μB": 3, "moment_on_the_guest_μB": 0.81, "highest_filled_orbital": {"eV": -0.03, "percent_on_the_guest": 12}, "lowest_empty_orbital": {"eV": 0.49, "percent_on_the_guest": 42}}, "+1": {"no_atom_moved_in_this_functional": true, "nearest_atoms_Å": {"Zn": [2.54, 2.57, 2.67, 2.67]}, "guest_off_its_site_Å": 0.02, "largest_move_of_a_host_atom_Å": 0.32, "the_cell's_moment_μB": 2, "moment_on_the_guest_μB": 0.51, "highest_filled_orbital": {"eV": 0.14, "percent_on_the_guest": 20}, "lowest_empty_orbital": {"eV": 0.76, "percent_on_the_guest": 36}}, "0": {"nearest_atoms_Å": {"Zn": [2.48, 2.49, 2.57, 2.59]}, "guest_off_its_site_Å": 0.03, "largest_move_of_a_host_atom_Å": 0.25, "percent_of_the_trapped_carrier_on_the_guest": 36}, "-1": {"no_atom_moved_in_this_functional": true, "nearest_atoms_Å": {"Zn": [2.46, 2.46, 2.47, 2.47]}, "guest_off_its_site_Å": 0.03, "largest_move_of_a_host_atom_Å": 0.14, "the_cell's_moment_μB": 0, "highest_filled_orbital": {"percent_on_the_guest": 31}, "lowest_empty_orbital": {"eV": 3.69, "percent_on_the_guest": 0}}}}, "HSE06": {"moments_and_shares": "Hirshfeld's and Voronoi's, in our DFT code", "nearest_atoms_of_the_replaced_atom_Å": {"Zn": [2.33, 2.33, 2.34, 2.34]}, "by_charge": {"+3": {"nearest_atoms_Å": {"S": [2.58, 2.58], "Zn": [2.64, 2.83]}, "guest_off_its_site_Å": 1.18, "largest_move_of_a_host_atom_Å": 1.63, "the_cell's_moment_μB": 0, "highest_filled_orbital": {"eV": 0.36, "percent_on_the_guest": 42}, "lowest_empty_orbital": {"eV": 2.7, "percent_on_the_guest": 44}}, "+2": {"nearest_atoms_Å": {"Zn": [2.78, 2.78, 2.81, 2.81]}, "guest_off_its_site_Å": 0.02, "largest_move_of_a_host_atom_Å": 0.47, "the_cell's_moment_μB": 3, "moment_on_the_guest_μB": 1.62, "highest_filled_orbital": {"eV": -0.03, "percent_on_the_guest": 19}, "lowest_empty_orbital": {"eV": 1.23, "percent_on_the_guest": 47}}, "+1": {"nearest_atoms_Å": {"Zn": [2.56, 2.61, 2.75, 2.75]}, "guest_off_its_site_Å": 0.07, "largest_move_of_a_host_atom_Å": 0.37, "the_cell's_moment_μB": 2, "moment_on_the_guest_μB": 1.01, "highest_filled_orbital": {"eV": 0.33, "percent_on_the_guest": 38}, "lowest_empty_orbital": {"eV": 1.56, "percent_on_the_guest": 43}}, "0": {"nearest_atoms_Å": {"Zn": [2.5, 2.5, 2.6, 2.61]}, "guest_off_its_site_Å": 0.05, "largest_move_of_a_host_atom_Å": 0.27, "the_cell's_moment_μB": 1, "moment_on_the_guest_μB": 0.47, "highest_filled_orbital": {"eV": 0.81, "percent_on_the_guest": 37}, "lowest_empty_orbital": {"eV": 1.92, "percent_on_the_guest": 40}}, "-1": {"nearest_atoms_Å": {"Zn": [2.45, 2.45, 2.47, 2.47]}, "guest_off_its_site_Å": 0.01, "largest_move_of_a_host_atom_Å": 0.14, "the_cell's_moment_μB": 0, "highest_filled_orbital": {"eV": 1.21, "percent_on_the_guest": 35}, "lowest_empty_orbital": {"eV": 4.42, "percent_on_the_guest": 0}}}}, "DD-RSH-CAM": {"moments_and_shares": "Hirshfeld's and Voronoi's, in our DFT code", "nearest_atoms_of_the_replaced_atom_Å": {"Zn": [2.33, 2.33, 2.34, 2.34]}, "by_charge": {"+3": {"nearest_atoms_Å": {"S": [2.55, 2.56], "Zn": [2.66, 2.83]}, "guest_off_its_site_Å": 1.21, "largest_move_of_a_host_atom_Å": 1.67, "the_cell's_moment_μB": 0, "highest_filled_orbital": {"eV": 0.52, "percent_on_the_guest": 44}, "lowest_empty_orbital": {"eV": 3.36, "percent_on_the_guest": 43}}, "+1": {"nearest_atoms_Å": {"Zn": [2.57, 2.61, 2.75, 2.75]}, "guest_off_its_site_Å": 0.04, "largest_move_of_a_host_atom_Å": 0.39, "the_cell's_moment_μB": 2, "moment_on_the_guest_μB": 1.05, "highest_filled_orbital": {"eV": 0.48, "percent_on_the_guest": 41}, "lowest_empty_orbital": {"eV": 2.2, "percent_on_the_guest": 45}}, "0": {"nearest_atoms_Å": {"Zn": [2.5, 2.5, 2.6, 2.61]}, "guest_off_its_site_Å": 0.05, "largest_move_of_a_host_atom_Å": 0.27, "the_cell's_moment_μB": 1, "moment_on_the_guest_μB": 0.49, "highest_filled_orbital": {"eV": 0.96, "percent_on_the_guest": 39}, "lowest_empty_orbital": {"eV": 2.57, "percent_on_the_guest": 42}}, "-1": {"nearest_atoms_Å": {"Zn": [2.47, 2.47, 2.48, 2.48]}, "guest_off_its_site_Å": 0.01, "largest_move_of_a_host_atom_Å": 0.15, "the_cell's_moment_μB": 0, "highest_filled_orbital": {"eV": 1.43, "percent_on_the_guest": 37}, "lowest_empty_orbital": {"eV": 5.18, "percent_on_the_guest": 0}}}}}, "structure": {"host": {"relaxed_in": "r²SCAN", "relaxed_by": "our DFT code", "cell": {"a": 5.39}, "sites": [["Zn", "4a", 0, 0, 0], ["S", "4c", 0.25, 0.25, 0.25]], "starting_structure": "a measured one from the Crystallography Open Database"}, "defect_in_r²SCAN": {"supercell_vectors_Å": [[-8.085, 0.0, 8.085], [0.0, 8.085, 8.085], [-8.085, 8.085, 0.0]], "the_16_nearest_atoms_from_the_guest_by_charge_Å": {"+2, not settled": [["Zn", -1.58, 1.57, 1.58], ["Zn", 1.58, 1.57, -1.58], ["Zn", -1.59, -1.6, -1.58], ["Zn", 1.59, -1.6, 1.59], ["S", -0.03, 2.7, -2.72], ["S", -2.72, 2.7, -0.02], ["S", -2.71, 0.01, -2.71], ["S", 2.72, 2.7, 0.03], ["S", 0.03, 2.7, 2.72], ["S", 2.71, 0.01, 2.71], ["S", 0.03, -2.73, -2.71], ["S", 2.72, -0.05, -2.72], ["S", -2.71, -2.73, 0.03], ["S", 2.71, -2.73, -0.03], ["S", -2.72, -0.04, 2.72], ["S", -0.03, -2.73, 2.71]], "+1": [["Zn", 1.5, -1.39, 1.51], ["Zn", -1.52, -1.39, -1.53], ["Zn", 1.51, 1.57, -1.54], ["Zn", -1.54, 1.57, 1.52], ["S", -2.71, -2.69, 0.0], ["S", 0.0, -2.69, -2.71], ["S", 2.71, -2.69, 0.0], ["S", 0.0, -2.69, 2.72], ["S", -2.71, -0.01, 2.71], ["S", 2.71, -0.01, -2.72], ["S", 2.72, 2.73, 0.02], ["S", 0.02, 2.73, 2.72], ["S", -2.73, 2.74, -0.03], ["S", -0.03, 2.74, -2.73], ["S", 2.76, 0.04, 2.76], ["S", -2.76, 0.05, -2.76]], "0": [["Zn", -1.45, -1.41, -1.44], ["Zn", 1.44, -1.41, 1.45], ["Zn", 1.42, 1.6, -1.42], ["Zn", -1.43, 1.6, 1.44], ["S", 2.68, 0.05, -2.68], ["S", -2.68, 0.04, 2.69], ["S", 2.73, -2.7, 0.0], ["S", 0.0, -2.71, -2.73], ["S", -2.73, -2.71, 0.0], ["S", 0.0, -2.71, 2.74], ["S", -2.73, 0.02, -2.73], ["S", 2.73, 0.02, 2.73], ["S", -2.73, 2.77, -0.03], ["S", -0.03, 2.78, -2.74], ["S", 2.74, 2.78, 0.03], ["S", 0.04, 2.78, 2.74]], "-1": [["Zn", -1.43, 1.4, 1.43], ["Zn", 1.43, 1.4, -1.42], ["Zn", 1.42, -1.44, 1.42], ["Zn", -1.42, -1.44, -1.42], ["S", 0.01, 2.7, -2.73], ["S", -2.73, 2.71, 0.01], ["S", 0.0, 2.71, 2.74], ["S", 2.74, 2.71, 0.0], ["S", -2.73, -0.03, -2.72], ["S", 2.73, -0.03, 2.73], ["S", 2.73, -0.04, -2.73], ["S", -2.73, -0.03, 2.74], ["S", 0.01, -2.76, -2.73], ["S", 0.0, -2.75, 2.73], ["S", 2.73, -2.75, 0.0], ["S", -2.73, -2.76, 0.01]]}}}, "notes": {"on all the methods": ["Charges from +3 to −1 were calculated, in a supercell of 54 atoms whose images lie 11.4 Å apart. There, at one mean-value k-point, away from Γ, VASP relaxed 48 defect structures with PBEsol, and then, with r²SCAN, the best at each charge that the defect held. A relaxation stops, often at its first step in the second functional, once it is predicted to gain under 4 meV more in the first or 8 meV in the second (16 after its first step), and that gain is counted. One that runs out of steps may have up to 50 meV left. The size correction (after Kumagai and Oba) uses a static permittivity of 8.5. Of the structures in PBEsol, 28 began from random distortions, at charges of +3, +2, +1, 0 and −1. Where PBEsol left other forms near the best there, the lowest few were relaxed in r²SCAN too. Last, four in PBEsol began from the best structure of a nearby charge. That stage found no clearly lower state that is counted. Afterwards the best structure was relaxed again in r²SCAN with another net moment: 0 μB at +3 and 1 μB at +2. Such starting structures were picked by the spins that a hybrid or a second code had found in a first pass, by close d orbitals, or by the next charge's new spin. That gave a lower state, in the first supercell by 0.12 eV at +3 (from 2 to 0 μB).", "Only the nearest neighbours are listed, so longer bonds may be left out.", "Every value leaves out spin–orbit coupling, which in r²SCAN narrows the host's gap by 0.02 eV (1%).", "The host was relaxed with its symmetry kept. On a coarser k-mesh that both codes took, VASP's gap with the supercell's PAW files differs from our DFT code's in HSE06 by −0.023 eV (−0.7%), and in DD-RSH-CAM by −0.018 eV (−0.4%).", "DD-RSH-CAM's share of exact exchange comes from the electronic permittivity in r²SCAN, and wasn't made self-consistent. Fitted to the screening in the random-phase approximation on r²SCAN's bands, its inverse range is 1.30 Å⁻¹.", "The search can still miss a lower structure. In 91 settled defects of a random sample, twelve further random starting structures at each charge that they held lowered the least energy at some Fermi level by over 0.1 eV in 11, in r²SCAN's first supercell. The median of those falls was 0.4 eV (17% of the gap), and the largest 1.9 eV. Counting unstable charges too, 27 of 424 states fell by over 0.1 eV. This record's values include no such further random structures.", "To scale any error here, 0.1 eV is 3% of this crystal's gap in HSE06. The tests and other runs of ours that the methods' notes cite mostly used earlier builds of the programs."], "on r²SCAN": ["Aligned by the mean electrostatic potential, HSE06's valence-band top lies 0.45 eV below r²SCAN's, and its conduction-band bottom 0.22 eV above r²SCAN's, whose gap is 2.70 eV with the supercell's settings. Unless it is said below, a deep level stays put while those edges move, so its depth changes by that edge's shift.", "With r²SCAN, VASP also relaxed the states that are stable or nearly so in a larger supercell, of 128 atoms whose images lie 15.2 Å apart, and corrected them likewise. That changed their energies by −0.05 eV at +3, −0.03 eV at +2, +0.06 eV at +1, +0.02 eV at 0, +0.04 eV at 0 with the hole trapped and −0.13 eV at −1. The results include those changes, while the structures are the first cell's. Any other charge takes the change of the nearest one that was repeated without a trapped carrier. Counting from the valence-band top, the first cell alone gave (+2/+1) at 0.17 eV; (+1/0) unsettled at 0.90 eV; (0/−1) at 1.81 eV. A still larger cell might move (0/−1) by up to as much again, either way.", "The level (+1/0) isn't settled, since if the localised hole comes out too deep, it comes out too near the valence band. The crossing (+1/−1) doesn't depend on that, and lies 1.26 eV above the valence-band top. At the level (0/−1) the hole is localised on a single Sb (one with 4 Zn neighbours). Its energy is taken from the orbital that it empties, in the distorted cell with that orbital filled, since r²SCAN would spread it out, and moves with the valence-band top from r²SCAN to HSE06.", "At a charge of −1, it has 4 Zn at 2.46 Å, where S had 4 Zn at 2.33 Å. At a charge of +1, with two unpaired electrons and 42% of the atoms' spin on one Sb, it has 4 Zn at 2.54 to 2.67 Å, where S had 4 Zn at 2.33 Å. At a charge of +2, with three unpaired electrons and 46% of the atoms' spin on one Sb, it has 4 Zn at 2.73 to 2.76 Å, where S had 4 Zn at 2.33 Å. At a charge of 0 the defect has the localised hole. 36% of its orbital is on one Sb, with 22% in all on two Zn and 19% in all on two S nearby. The Sb's 4 bonds to Zn, of 2.46 Å, lengthen by between 0.01 and 0.13 Å.", "At a charge of +3 it or the atoms near it can rearrange, but the best such structure that was found misses being stable by 0.15 eV where it comes nearest: it has 2 S at 2.54 to 2.67 Å and 3 Zn at 2.64 to 2.83 Å, where S had 4 Zn at 2.33 Å (of which 1 Zn is now 3.84 Å away), and lies 1.1 Å off the site, and 2 Zn atoms have moved 0.7 to 0.8 Å away from the defect's site.", "The following capture's numbers are only for information, and aren't settled, since the carrier is loosely trapped, and in an earlier test in GaN such a one's emission came out 0.8 eV too low, or 23% of its gap. At a charge of 0 the defect can capture an electron from the conduction-band bottom, which frees 1.73 eV. The atoms then move, by 2.2 amu^½ Å in mass-weighted distance, and give 0.39 eV to phonons, so the emission peaks at 1.34 eV. That relaxation includes its change of +0.01 eV from the first supercell to the larger one in r²SCAN, since that cell changed the two charges' energies unequally. Of the first supercell's 0.38 eV, 0.13 eV is the correction for the cell's size, mostly for the ions' polarisation beyond it. The motion and its forces are only those within the cell. By the forces that set off that motion, the phonons' mean energy is 29 meV, and so the Huang–Rhys factor is 13. That makes the band 0.25 eV wide at half its height in the cold, and 0.35 eV at 300 K. The two states' parabolas cross 1.1 eV up, which is the classical barrier to capture without light. Any error in HSE06's gap passes into these energies.", "The spin isn't settled, since in the first supercell, with one unpaired electron the charge of +2 lies only about 0.03 eV higher than with three. That near the valence-band top, and at so high a charge, (+2/+1) may not lie in the gap at all, given the error of the correction for the cell's size.", "These numbers aren't settled, and are only for information. Counted from the valence-band top, the runs put the level (+1/0) at 0.88 eV.", "With the Fermi level less than 0.01 eV below the conduction-band bottom its energy is below zero, so it would form until it had pushed the Fermi level back.", "The size correction reaches 2.0 eV in the first supercell, so the energy at a charge of +3 is less sure. The level (+2/+1) lies inside r²SCAN's own valence band, and would leave the gap if it moved with that edge to HSE06's. In GaN, two holes that spread as far over their neighbours as this one still came out about 0.2 eV too deep, or 6% of its gap, in the larger supercell. HSE06 often makes so wide a gap too narrow, by a few tenths of an eV or, in the widest, by over 2 eV, so levels may lie further from one edge or both than is given, and one just inside the true gap may be missed. The edges' error also passes into the formation energies of charged states, and of those with a shallow or localised carrier.", "The chemical potentials rest on energies at 0 K in r²SCAN, by our DFT code, of the elements, the host and any competing phases, each relaxed within its symmetry and searched for lower magnetic states in small cells. Those phases were picked from lists of known and predicted crystals by earlier calculations and learned potentials' estimates, so one may have been missed. Unmeasured cells that seem to be only the host with a little of the guest weren't counted."], "on HSE06": ["Our DFT code then relaxed the perfect cell and eleven of the defect's structures in HSE06, on the same lattice. The perfect cell's atoms hardly moved. The valence-band top is the perfect cell's highest level, moved by HSE06's step from its k-point to the true top, and the gap of 3.4 eV is HSE06's by our DFT code.", "At each structure's end our DFT code searched for a lower electronic state, with the net spin free. The atoms were held in that search, so it can miss a state that is lower only once they have moved. For the states that count it found none more than 0.03 eV lower.", "At a charge of +3 the defect was also relaxed from the structure and spin that it has in DD-RSH-CAM, which gave the state that counts, whose gain on relaxing is from there.", "With r²SCAN, VASP also relaxed the states that are stable or nearly so in a larger supercell, of 128 atoms whose images lie 15.2 Å apart, and corrected them likewise. That changed their energies by −0.05 eV at +3, −0.03 eV at +2, +0.06 eV at +1, +0.04 eV at 0 and −0.13 eV at −1. HSE06 wasn't run in that cell, and its energies at those charges are given the same changes. A still larger cell might move a level by up to as much again, either way. Any other charge takes the change of the nearest one that was repeated without a trapped carrier. Where its own hole is spread and not trapped, that state takes the change of the one without it.", "Counting from the valence-band top, the study from r²SCAN's energies, in the same gap, has (+2/+1) at 0.27 eV; (+1/0) unsettled at 0.88 eV; (0/−1) at 1.64 eV. That study's energy at a charge of 0 isn't plain r²SCAN's, whose self-interaction tends to spread a carrier. The trapped hole's energy is taken from its orbital, as calculated in the same structure without that carrier.", "At a charge of −1, it has 4 Zn at 2.46 Å, where S had 4 Zn at 2.33 Å. At a charge of 0, with one unpaired electron and 47% of the atoms' spin on one Sb, it has 4 Zn at 2.50 to 2.61 Å, where S had 4 Zn at 2.33 Å. At a charge of +1, with two unpaired electrons and 50% of the atoms' spin on one Sb, it has 4 Zn at 2.56 to 2.75 Å, where S had 4 Zn at 2.33 Å. At a charge of +2, with three unpaired electrons and 54% of the atoms' spin on one Sb, it has 4 Zn at 2.78 to 2.81 Å, where S had 4 Zn at 2.33 Å. At a charge of +3, it has 2 S at 2.58 Å and 2 Zn at 2.64 to 2.83 Å, where S had 4 Zn at 2.33 Å (of which 2 Zn are now 3.55 Å away), and lies 1.2 Å off the site, and one Zn atom has moved 1.6 Å away from the defect's site.", "The defect's own relaxation in HSE06 gained 0.03 eV at +3, 0.03 eV at +2, 0.03 eV at +1, 0.01 eV at 0 and 0.00 eV at −1. With self-interaction taken out, the study in r²SCAN traps a hole 1.64 eV from the valence-band top, at a charge of 0. Methods can differ by half an eV or more on such a carrier, even on one structure.", "That relaxation includes its change of +0.01 eV from the first supercell to the larger one in r²SCAN, since that cell changed the two charges' energies unequally. Of the first supercell's 0.48 eV, 0.13 eV is the correction for the cell's size, mostly for the ions' polarisation beyond it. The motion and its forces are only those within the cell. By the forces that set off that motion, the phonons' mean energy is 29 meV, and so the Huang–Rhys factor is 17. That makes the band 0.28 eV wide at half its height in the cold, and 0.39 eV at 300 K. The two states' parabolas cross 0.93 eV up, which is the classical barrier to capture without light. Any error in HSE06's gap passes into these energies. Stiff modes rule the phonons' mean energy, so the Huang–Rhys factor is a lower bound. This hybrid's light, as it's calculated here, wasn't checked against measurement.", "That near the valence-band top, and at so high a charge, (+3/+2) and (+2/+1) may not lie in the gap at all, given the error of the correction for the cell's size.", "The charge +2 is stable by only 0.01 eV, which is within this method's error, so it may not be stable at all. HSE06 often makes so wide a gap too narrow, by a few tenths of an eV or, in the widest, by over 2 eV, so levels may lie further from one edge or both than is given, and one just inside the true gap may be missed."], "on DD-RSH-CAM": ["Our DFT code then relaxed the perfect cell and ten of the defect's structures in DD-RSH-CAM, on the same lattice. The perfect cell's atoms hardly moved. The valence-band top is the perfect cell's highest level, moved by DD-RSH-CAM's step from its k-point to the true top, and the gap of 4.1 eV is DD-RSH-CAM's by our DFT code. DD-RSH-CAM's share of exact exchange falls from 100% at short range to 18% at long range, which is the inverse of the crystal's electronic permittivity, and is half way between at 0.4 Å.", "At each structure's end our DFT code searched for a lower electronic state, with the net spin free. The atoms were held in that search, so it can miss a state that is lower only once they have moved. For the states that count it found none more than 0.03 eV lower.", "With r²SCAN, VASP also relaxed the states that are stable or nearly so in a larger supercell, of 128 atoms whose images lie 15.2 Å apart, and corrected them likewise. That changed their energies by −0.05 eV at +3, −0.03 eV at +2, +0.06 eV at +1, +0.04 eV at 0 and −0.13 eV at −1. DD-RSH-CAM wasn't run in that cell, and its energies at those charges are given the same changes. A still larger cell might move a level by up to as much again, either way. Any other charge takes the change of the nearest one that was repeated without a trapped carrier. Where its own hole is spread and not trapped, that state takes the change of the one without it.", "As the Fermi level rises through the gap, the defect's charge goes from +3 to +1, then 0, then −1. (+3/+1) lies 0.73 eV above the valence-band top and 3.36 eV below the conduction-band bottom. It takes more than one electron at once, but there the charge +2 lies 0.06 eV higher, so near that a negative U isn't shown. (+1/0) lies 1.32 eV above the valence-band top and 2.78 eV below the conduction-band bottom. (0/−1) lies 1.99 eV above the valence-band top and 2.10 eV below the conduction-band bottom.", "Counting from the valence-band top, the study from r²SCAN's energies, in HSE06's gap of 3.4 eV, has (+2/+1) at 0.27 eV; (+1/0) unsettled at 0.88 eV; (0/−1) at 1.64 eV. That puts (+2/+1) 3.11 eV and (0/−1) 1.73 eV below HSE06's conduction-band bottom. That study's energy at a charge of 0 isn't plain r²SCAN's, whose self-interaction tends to spread a carrier. The trapped hole's energy is taken from its orbital, as calculated in the same structure without that carrier.", "At a charge of −1, it has 4 Zn at 2.48 Å, where S had 4 Zn at 2.33 Å. At a charge of 0, with one unpaired electron and 49% of the atoms' spin on one Sb, it has 4 Zn at 2.50 to 2.61 Å, where S had 4 Zn at 2.33 Å. At a charge of +1, with two unpaired electrons and 52% of the atoms' spin on one Sb, it has 4 Zn at 2.57 to 2.75 Å, where S had 4 Zn at 2.33 Å. At a charge of +3, it has 2 S at 2.55 Å and 2 Zn at 2.66 to 2.83 Å, where S had 4 Zn at 2.33 Å (of which 2 Zn are now 3.53 Å away), and lies 1.2 Å off the site, and one Zn atom has moved 1.7 Å away from the defect's site.", "The defect's own relaxation in DD-RSH-CAM gained 1.43 eV at +3, 0.05 eV at +2, 0.05 eV at +1, 0.02 eV at 0 and 0.00 eV at −1. With self-interaction taken out, the study in r²SCAN traps a hole 1.64 eV from the valence-band top, at a charge of 0. Methods can differ by half an eV or more on such a carrier, even on one structure.", "At a charge of 0 the defect can capture an electron from the conduction-band bottom, which frees 2.10 eV. The atoms then move, by 2.6 amu^½ Å in mass-weighted distance, and give 0.48 eV to phonons, so the emission peaks at 1.63 eV. That relaxation includes its change of +0.01 eV from the first supercell to the larger one in r²SCAN, since that cell changed the two charges' energies unequally. Of the first supercell's 0.47 eV, 0.13 eV is the correction for the cell's size, mostly for the ions' polarisation beyond it. The motion and its forces are only those within the cell. By the forces that set off that motion, the phonons' mean energy is 30 meV, and so the Huang–Rhys factor is 16. That makes the band 0.28 eV wide at half its height in the cold, and 0.39 eV at 300 K. The two states' parabolas cross 1.4 eV up, which is the classical barrier to capture without light. Any error in DD-RSH-CAM's gap passes into these energies. Stiff modes rule the phonons' mean energy, so the Huang–Rhys factor is a lower bound. This hybrid's light, as it's calculated here, wasn't checked against measurement."]}, "run_times": ["HSE06 single point, with a search for lower states, in our DFT code, 2 runs (54 atoms): 49 to 116 s each on 8 vCPUs (AMD EPYC).", "HSE06 relaxation, with a search for lower states, in our DFT code, 12 runs (54 atoms): 53 to 3,006 s each on 8 vCPUs (AMD EPYC, Intel Xeon).", "HSE06 band edges of the host in our DFT code (2 atoms): 4 s on 16 vCPUs (AMD EPYC).", "DD-RSH-CAM single point, with a search for lower states, in our DFT code, 2 runs (54 atoms): 123 to 165 s each on 8 vCPUs (AMD EPYC, Intel Xeon).", "DD-RSH-CAM relaxation, with a search for lower states, in our DFT code, 12 runs (54 atoms): 70 to 1,455 s each on 8 vCPUs (AMD EPYC, Intel Xeon).", "DD-RSH-CAM band edges of the host in our DFT code (2 atoms): 7 s on 16 vCPUs (AMD EPYC).", "HSE06 single point of a reference in our DFT code, 2 runs (2 to 32 atoms): 18 to 44 s each on 8 vCPUs (AMD EPYC).", "r²SCAN single point, with a search for lower states, in our DFT code, 5 runs (54 atoms): 31 to 119 s each on 8 vCPUs (AMD EPYC, Intel Xeon).", "r²SCAN single point of a reference in our DFT code, 2 runs (2 to 32 atoms): 5 to 6 s each on 8 vCPUs (AMD EPYC, Intel Xeon)."]}